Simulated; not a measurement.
{"formula": "BaAg2O2", "space_group": "I4_1/amd", "property": "point defect", "of": {"defect": "La on Ba's site"}, "method": {"name": "r²SCAN supercell at one k-point, searched from several starting structures in PBEsol, relaxed in VASP, given its energies by single points in our DFT code, corrected for its size, and set against HSE06's band edges", "program": "VASP 6.6.1 for the supercells' structures, with our DFT code for their energies, our DFT code for the band edges and the permittivity, and pydefect 0.10.1 for the correction", "known_error": "Twenty donors' levels were 0.15 eV from measured ones on average, but the seven deeper than 0.1 eV were 0.4 off and the worst 1.4; formation energies were 0.5 eV off for Schottky and Frenkel pairs, nearly all in halides, and a like calculation of neutral oxygen vacancies was 0.8 eV off. All those tests but the oxygen vacancies' had VASP's energies for the supercells, and not our DFT code's. The cells weren't relaxed again in our DFT code, which would usually change the energies only slightly."}, "notes": ["Charges from +1 to −1 were calculated, in a supercell of 50 atoms whose images lie 10.7 Å apart. There, at one mean-value k-point, away from Γ, VASP relaxed twelve defect structures with PBEsol, and then, with r²SCAN, the best at each charge that the defect held. A relaxation stops, often at its first step in the second functional, once it is predicted to gain under 4 meV more in the first or 8 meV in the second, and that gain is counted. One that runs out of steps may have up to 50 meV left. The size correction (after Kumagai and Oba) uses a static permittivity of 10.4 to 19.9 by axis.", "Where La has a partly filled d or f shell, its levels are less sure, since r²SCAN misplaces such a shell.", "This La has its usual valence at a charge of +1, so at −1 the last electrons may be trapped on the host's atoms beside it. Only the nearest neighbours are listed, so longer bonds may be left out. HSE06 often makes so wide a gap too narrow, by a few tenths of an eV or, in the widest, by over 2 eV, so levels may lie further from one edge or both than is given, and one just inside the true gap may be missed. The edges' error also passes into the formation energies of charged states, and of those with a shallow or localised carrier.", "The remaining notes are on the crystal's structure and ground state.", "r²SCAN puts Cu's and Ag's filled d levels too high, so such a compound's gap is typically 0.8 to 1.5 eV too narrow, and can close."], "caution": "Some of these results are doubtful; see the notes after them.", "values": {"host_band_gap_eV": 3.06, "stable_charges": [1], "further_charges_may_be_stable": true, "transition_levels": [], "formation_energy_with_fermi_level_at_valence_band_top_eV": {"+1": -0.36}, "formation_energy_with_fermi_level_in_mid_gap_eV": 1.17, "growth_for_these_energies": {"chemical_potentials_from_elements_at_0_K_eV": {"La": -8.18, "Ba": -5.09}, "in_equilibrium_with": ["the phases into which the crystal would decompose, in its place", "elemental Ag", "solid BaAgO₂ from the Materials Project", "solid Ba₂AgO₃ (structure by analogy)", "solid La₂AgO₄ (structure by analogy)"]}}, "structure": {"origin_choice": 2, "cell": {"a": 5.856, "c": 10.813}, "sites": [["Ag", "8c", 0, 0, 0], ["Ba", "4b", 0, 0.25, 0.375], ["O", "8e", 0, 0.25, 0.1363]], "relaxed_in": "r²SCAN", "starting_structure": "a calculated one from the Materials Project"}, "ground_state": {"method": "r²SCAN", "program": "our DFT code", "energy_above_hull_meV_per_atom": 17, "magnetic_order": "none"}, "notes_on_the_results": {"notes": ["Aligned by the mean electrostatic potential, HSE06's valence-band top lies 0.65 eV below r²SCAN's, and its conduction-band bottom 0.27 eV above r²SCAN's, whose gap is 2.13 eV with the supercell's settings. Unless it is said below, a deep level stays put while those edges move, so its depth changes by that edge's shift.", "The formation energies and levels are from single points in our DFT code with r²SCAN, at the same k-point, on the structures that VASP relaxed: the perfect cell's and the defect's at charges of +1 and −1. The elements' energies are our DFT code's too, as the chemical potentials are. The structures, the spins and the orbitals that decide which states count are VASP's. So are r²SCAN's own gap and band edges above.", "At a charge of +1, it has 6 O at 2.40 to 2.55 Å, where Ba had 6 O at 2.58 to 2.93 Å. At a charge of −1, it has 6 O at 2.16 to 2.98 Å, where Ba had 6 O at 2.58 to 2.93 Å, and one O atom has moved 1.0 Å towards the defect's site.", "By these energies the crystal can't form from O₂ at 1000 K and 1 bar (−1.10 eV for O), so, of the growths that its competing phases allow, the one that needs the least of that gas is taken, whether or not it is the best. These energies put the crystal 17 meV per atom above its competing phases of other formulas, which is within the functional's error, so it is taken as level with them, which narrows the chemical potentials' range or fixes them.", "At a charge of −1, but for the move of the conduction-band bottom to HSE06's, electrons are bound hardly more deeply than in the perfect crystal, if at all, and may lie on the host. So that charge isn't counted. Whether a charge more negative than +1 is stable isn't known, since that turns on an energy that this method can't give.", "These numbers aren't settled, and are only for information. With the Fermi level at the valence-band top, the formation energy came out at 5.36 eV at a charge of −1. Counted from the valence-band top, the runs put the level (+1/−1) at 2.86 eV.", "With the Fermi level less than 0.36 eV above the valence-band top its energy is below zero, so it would form until it had pushed the Fermi level back."]}, "run_times": {"this_property": ["Our DFT code, r²SCAN single point, 4 runs: from 5 s (10 atoms, 75 k-points) to 34 s (50 atoms, 1 k-point, charged cell) on 4 vCPUs (Intel Xeon), summing to 88 s.", "Our DFT code, HSE06 single point (10 atoms, 75 k-points): 20 s on 16 vCPUs (AMD EPYC).", "Our DFT code, r²SCAN single point with band energies (10 atoms, 5×5×5 k-mesh, bands at 4 k-points): 8 s on 4 vCPUs (AMD EPYC).", "Our DFT code, r²SCAN DFPT Γ-point phonons, permittivity and Born charges with their ground state (10 atoms, 75 k-points, further k-points of its own for the field's response): 18 s on 16 vCPUs (AMD EPYC).", "pydefect, finite-size charge corrections, 11 runs: 3 s each on 4 vCPUs (AMD EPYC), summing to 33 s.", "Its runs, timed or not, include those on the perfect crystal, and any on an element, but not those behind its hull of competing phases."]}}